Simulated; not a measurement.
{"formula": "SrCuCrSe3", "space_group": "P2_1/m", "property": "magnetic ground state among collinear orders", "method": {"name": "r²SCAN", "program": "dft", "known_error": "On insulators without a U in our tests, it told rightly whether a magnet has a net moment or is an antiferromagnet in 124 of 135, missed measured ordered moments by 0.4 μB on average, and gave an order to 9 of 22 that really have none. Its competing phases and elements may have used one too. Put on one zero, their energies agreed within 0.13 meV per atom in nine of ten, but about one magnetic run in fifty ended in another state."}, "notes": ["The moments are spins alone, and a site's is that within a sphere whose radius is about 0.4 of its atom's shortest bond.", "A label such as Se1 counts that element's sites, in the structure's order."], "caution": "Some of these results are doubtful; see the notes after them.", "structure": {"cell": {"a": 7.891, "b": 3.911, "c": 8.827, "beta": 105.72}, "sites": [["Sr", "2e", 0.2026, 0.25, 0.2572], ["Cu", "2e", 0.0754, 0.25, 0.585], ["Cr", "2e", 0.6697, 0.25, 0.153], ["Se", "2e", 0.1193, 0.25, 0.8694], ["Se", "2e", 0.5474, 0.25, 0.8554], ["Se", "2e", 0.7501, 0.25, 0.4574]], "relaxed_in": "r²SCAN", "starting_structure": "a calculated one from the Open Quantum Materials Database"}, "values": {"magnetic_order": "antiferromagnetic", "kind_of_order_is_decided_in_this_method": true, "net_moment_μB_per_formula_unit": 0.0, "site_moments_μB": {"Cr": [2.95, -2.95], "Se1": [0.05, -0.05], "Se2": [0.11, -0.11]}, "list_of_orders": [{"order": "the ground state's order (spins opposed in none of the Cr–Cr pairs at 3.79 Å, all at 6.78 Å and all at 7.16 Å)", "energy_meV_per_magnetic_atom": -2.3}, {"order": "spins opposed in none of the Cr–Cr pairs at 3.79 Å, none at 6.78 Å and all at 7.16 Å", "energy_meV_per_magnetic_atom": -2.1}, {"order": "parallel spins", "energy_meV_per_magnetic_atom": 0}, {"order": "spins opposed in none of the Cr–Cr pairs at 3.79 Å, all at 6.78 Å and none at 7.16 Å", "energy_meV_per_magnetic_atom": 0.5}, {"order": "spins opposed in all of the Cr–Cr pairs at 3.79 Å, none at 6.78 Å and all at 7.16 Å", "energy_meV_per_magnetic_atom": 21}]}, "ground_state": {"method": "r²SCAN", "program": "dft", "energy_above_hull_meV_per_atom": 40}, "notes_on_the_results": {"notes": ["By their coarse meshes of k-points, the list's energies can be several meV off.", "Spins are parallel out to 6.71 Å, and opposed in all of the Cr–Cr pairs at 6.78 Å and in all at 7.16 Å. The spins form (100) layers 2.6 to 5.0 Å apart, two up and two down.", "This is the lowest state found from 11 collinear starts. The list's distances and energies, per Cr, are from rougher runs with fewer k-points, on the structure relaxed from parallel spins. With the full k-points, and relaxed only where that promised a gain, this state lies 2.3 meV per Cr below parallel spins. Relaxing this order promised next to no gain, so its structure is the one to which the parallel start relaxed. The list leaves out further states, from +9.2 up.", "Without a U, the gap in r²SCAN of a compound with moments on an open d shell can be several times too narrow."]}}